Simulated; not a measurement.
{"formula": "Rb2TcI2Br4", "space_group": "C2/m", "property": "refractive index and optical absorption", "method": {"name": "r²SCAN+rVV10 by independent particles, moved to HSE06's gap, without excitons, local fields, phonons or spin–orbit coupling", "program": "dft", "known_error": "We have no test on magnets, and in our tests on 54 other crystals with direct gaps over 1.2 eV, it missed the refractive index measured below the gap by 3% on average."}, "notes": ["In a magnet one shift for all transitions is crude, and those within an ion's own shell, which colour many such crystals, are missing. If p, d or f levels of I form a band edge, spin–orbit coupling mixes them, which can brighten a weak or forbidden transition, though not one that parity forbids.", "Spin–orbit coupling, which is left out, may change the gap and this spectrum.", "The onsets share the error of HSE06's gap. In our one test on a magnet of a 4d or 5d metal HSE06's gap was about 2 eV wider than the measured one, and in 44 magnetic insulators of 3d metals it missed by 0.7 eV on average.", "The remaining notes are on the crystal's structure and ground state.", "Without a U, the gap in r²SCAN+rVV10 of a compound with moments on an open d shell can be several times too narrow.", "With spin–orbit coupling a gap in r²SCAN+rVV10 is usually too narrow, so it needn't be nearer the real one than the gap without.", "r²SCAN+rVV10 can choose the wrong magnetic order, or give one to a crystal that really has none."], "structure": {"cell": {"a": 13.174, "b": 7.555, "c": 7.584, "beta": 124.99}, "sites": [["Rb", "4i", 0.2501, 0, 0.7644], ["Tc", "2a", 0, 0, 0], ["I", "4i", 0.2532, 0, 0.2779], ["Br", "8j", 0.0115, 0.2358, 0.7768]], "relaxed_in": "r²SCAN+rVV10", "starting_structure": "a calculated one from the Alexandria database"}, "values": {"refractive_index_at_long_wavelengths": 2.15, "electronic_permittivity": 4.6, "refractive_index_at_589_nm": 2.4, "refractive_index_at_589_nm_by_polarisation": {"at 6° from c": 2.31, "along b": 2.31, "nearly perpendicular to the bc plane": 2.57}, "birefringence_at_long_wavelengths": 0.147, "birefringence_at_589_nm": 0.261, "abbe_number": null, "onset_of_direct_absorption_at_1_per_μm_eV": 2.54, "onset_above_band_gap_eV": 0.23, "onset_of_direct_absorption_at_10_per_μm_eV": 2.63, "direct_absorption_at_589_nm_per_μm": 0, "efficiency_of_an_ideal_solar_cell_0.5_μm_thick_by_direct_absorption_percent": 11.0}, "ground_state": {"method": "r²SCAN+rVV10", "program": "dft", "energy_above_hull_meV_per_atom": 9, "magnetic_order": "antiferromagnetic"}, "notes_on_the_results": {"notes": ["Every transition is moved up by 0.77 eV, which makes the least direct gap 2.31 eV, as in HSE06. That is also its band gap.", "The transition across r²SCAN+rVV10's least direct gap is forbidden or nearly so: its Kane energy 2|p|²/m is under 0.01 eV. The first transition at that point whose mean Kane energy is 1 eV or more lies 1.05 eV higher.", "The polarisations' onsets lie close together: their spread, from where one reaches 1 per μm to where all do, is 0.07 eV.", "Up to 9 eV, the mean ε₂, smoothed by 0.1 eV, has 5 peaks, of which the lowest in energy and the most prominent are 4.8 at 2.8 eV, 4.9 at 3.5 eV, 3.2 at 5.5 eV and 2.4 at 6.5 eV.", "The mean index rises by 0.5835 from 656 to 486 nm, for an Abbe number of 2.4, which doesn't count, since the crystal absorbs at or near those wavelengths.", "Sunlight (AM1.5G) offers 8.8 mA/cm² above the band gap of 2.31 eV, of which a film 500 nm thick on a mirror, with no reflection at its front, absorbs 6.0. With only the radiative loss of a perfect absorber with that gap, a film's efficiency would be 11.0%."]}, "run_times": {"this_property": ["HSE06 single point with band energies (18 atoms, 12 k-points, bands at 8 k-points, spin-polarised): 46 s on 16 vCPUs (AMD EPYC).", "r²SCAN+rVV10 single point with independent-particle optics (18 atoms, 64 k-points, 211 bands, k·p interpolation between the k-points, spin-polarised): 2.0 min on 16 vCPUs (Intel Xeon).", "r²SCAN+rVV10 single point with independent-particle optics (18 atoms, 64 k-points, 1 k-point for the optics, 47 empty bands, spin-polarised): 27 s on 16 vCPUs (AMD EPYC).", "Together these used 52 vCPU-minutes."]}}